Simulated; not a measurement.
{"step": "ZnF* → Zn* + F*", "face": "Mo(110)", "about": "Part of a network of reactions for the thermal atomic layer deposition of Mo on itself. The slab was cut from the crystal at rev-vdW-DF2's lattice (a = 3.149 Å), and is 6.7 Å thick, with its lowest 50% of atoms held. In rev-vdW-DF2's tests of this slab with Cl, CO and an adatom, a finer k-mesh than the energies' moved an energy of adsorption by up to 0.03 eV (1.5%), a wider cell (where the site was the same) by 0.02 eV (0.8%), and more held layers by 0.02 eV (0.9%), where the percentages are of those energies' mean size. ", "method": "Plane-wave PAW DFT in our DFT code. rev-vdW-DF2 made the structures and vibrations, from starts that learned potentials proposed, and r²SCAN+rVV10, optB88-vdW and RPBE are single points on those structures. optB88-vdW is close kin to rev-vdW-DF2, so their agreement shows little, and RPBE has no dispersion, so it binds large fragments too weakly. A star marks what is adsorbed. Each fragment is alone in its cell on a clean face, where a film that grows is crowded and rough. Energies are electronic, with no zero-point energy unless they say so. The slab is Mo64, with its lowest 32 atoms held, in a cell of 1.12 nm² by 22.5 Å, with a dipole correction. Its k-mesh is 2×2 shifted for structures and 3×3 for energies, which are extrapolated from a Gaussian smearing of 0.2 eV. Each energy had a search for lower electronic states. rev-vdW-DF2's also tested for a magnet, and the other methods have spin only where it found one. Wavenumbers are with the slab held still, so by the reduced mass the stretch of a bond to one of its atoms is too low, by up to about half where that atom is much the lighter. Reactants and products are each at their lowest found, and apart, from runs that aren't among those timed here. Atoms count as bonded within 1.22 times the sum of their covalent radii plus 0.1 Å, and hollows of different stacking aren't told apart.", "search": "The learned potential PET-MAD began 18 scans and 40 guesses with the bonds half made, and refined the lowest, which it also tried at 24 other places. Another learned potential climbed from 32 copies of the lowest tops. DFT tried 4 of the lowest paths, and a lower one may exist. Moves between sites and conformers are taken to be faster than the step. One calculator jumped between all these structures, which is the likely cause of any warning on its trajectory's energy.", "known_errors": ["Against 15 barriers of small molecules on Ru, Rh, Ir and NiAl, derived from measurements (three are those of functionals that match molecular beams, one of them RPBE), the mean absolute error was 0.41 eV (46% of the mean size) in rev-vdW-DF2, 0.50 (55%) in r²SCAN+rVV10, 0.35 (39%) in optB88-vdW and 0.16 (18%) in RPBE. On average rev-vdW-DF2 put the 7 from the gas 0.56 eV (77%) too low, the 5 splittings on the surface 0.29 eV (31%) too low and the 3 recombinations 0.28 eV (22%) too high. In rev-vdW-DF2, 29 differences between them of over 0.2 eV (0.87 on average) were 58% off, and 86% had the right sign. So rev-vdW-DF2 missed our pass mark (0.2 eV and 25%, with differences under 50% off and 85% right in sign). RPBE met it. Trends between faces are barely tested. No measured case had a halogen, a precursor or a large ligand, or was on Mo or a silicide.", "In all 26 whole reactions that were checked against tabulated enthalpies (of metal halides, carbonyls and RuO₄), all four methods put the way from the gaseous precursor to the film too far uphill, by a mean 1.6 to 1.9 eV a molecule (47% to 57% of the mean size). Their spread doesn't show this error, and how it's shared among the steps is unknown.", "A random 162 steps were searched again on PET-MAD alone, about three times as hard and from another seed. In rev-vdW-DF2 its top was over 0.1 eV lower (about 14% of a typical barrier) in 24, and that much higher in 11. Only 10 of the lower ones were converged saddles that lead to the products, and those were at most 0.5 eV lower.", "As a test of the program alone, VASP made r²SCAN+rVV10 single points on the same structures for 1099 steps of smaller fragments without spin. Its barriers differed from our DFT code's by a mean 0.004 eV (0.6% of their mean size), and by at most 0.03."], "outcome": "The top is a saddle that was converged on DFT's forces, with a negative curvature along its mode. DFT relaxations from its two sides gave the structures before and after it. Those could stop at 0.05 eV/Å, so either may be a shelf and no true minimum. The saddle's mode hardly changes the reacting Zn–F distance, so it's mainly another motion, such as a turn, a slide or an approach to the slab.", "top_above_the_reactants_eV": {"rev-vdW-DF2": 0.04, "r²SCAN+rVV10": 0.05, "optB88-vdW": 0.04, "RPBE": 0.05, "range": "0.01 eV, of values near zero (0.01 eV without RPBE)"}, "reaction_energy_eV": {"rev-vdW-DF2": -0.32, "r²SCAN+rVV10": -0.38, "optB88-vdW": -0.31, "RPBE": -0.25, "range": "0.13 eV, 41% of their mean size (0.07 eV without RPBE)", "signs": "agree"}, "rates": {"about": "By transition-state theory, at kT/h over the highest in free energy of the top and the two sides, with no tunnelling, diffusion or count of equivalent paths. Where two fragments meet, a constant is per site, and is to be multiplied by both coverages. The adsorbate's atoms vibrate harmonically on a rigid slab, with imaginary modes and those under 50 cm⁻¹ raised to that, which understates the entropy of what is loosely bound.", "°C": [200, 300, 400], "forward": {"rev-vdW-DF2_zero_point_change_to_the_top_eV": -0.01, "rev-vdW-DF2_prefactor_over_the_top_at_300_°C_per_s": "2.4e+12", "log10_rate_constant_per_s": {"rev-vdW-DF2": [12.0, 12.1, 12.2], "r²SCAN+rVV10": [11.9, 12.0, 12.1], "optB88-vdW": [12.1, 12.1, 12.2], "RPBE": [11.9, 12.0, 12.0], "range": [0.2, 0.1, 0.2], "range_without_RPBE": [0.2, 0.1, 0.1]}}, "backward": {"rev-vdW-DF2_zero_point_change_to_the_top_eV": -0.01, "rev-vdW-DF2_prefactor_over_the_top_at_300_°C_per_s": "4.1e+12", "log10_rate_constant_per_s": {"rev-vdW-DF2": [8.9, 9.5, 10.0], "r²SCAN+rVV10": [8.2, 9.0, 9.5], "optB88-vdW": [9.0, 9.6, 10.1], "RPBE": [9.5, 10.0, 10.4], "range": [1.3, 1.0, 0.9], "range_without_RPBE": [0.8, 0.6, 0.6]}}}, "in_rev-vdW-DF2": {"apart": {"ZnF*": "Zn to 3 Mo; F to 1 Mo", "Zn*": "Zn to 4 Mo", "F*": "F to 3 Mo"}, "along_the_path": {"before": {"eV_against_the_top_on_the_structures_mesh": -0.03, "parting_Zn1–F2_Å": 2.16, "bonded": "Zn to 3 Mo; F to 1 Mo"}, "top": {"eV_against_the_top_on_the_structures_mesh": 0.0, "parting_Zn1–F2_Å": 2.2, "bonded": "Zn to 3 Mo; F to 1 Mo"}, "after": {"eV_against_the_top_on_the_structures_mesh": -0.44, "parting_Zn1–F2_Å": 4.21, "bonded": "Zn to 4 Mo; F to 2 Mo"}}, "at_the_top": {"bonds_to_the_slab_Å": {"Zn1–Mo(s)": [2.64, 2.77, 2.83], "F2–Mo(s)": [2.08]}, "own_bonds_Å": {"Zn1–F2": 2.2}, "bader_charge_e": -0.57, "bader_charges_e": {"Zn1": 0.17, "F2": -0.74}, "work_function_eV": {"clean": 4.84, "with_it": 4.69}, "d_band_centre_of_the_bonded_atoms_when_clean_eV": -0.21, "largest_move_of_a_slab_atom_Å": 0.16, "wavenumbers_cm-1": "47i 66 72 143 187 342", "structure_Å": "Zn1 0.00 0.00 2.13; F2 1.44 -1.65 2.02; Mo(s) -0.46 -1.80 -0.01; Mo(s) -1.38 0.85 0.05; Mo(s) 1.46 0.87 -0.06; Mo(s) 2.33 -1.81 0.15"}}, "run_times": ["a search for a fragment's poses with the learned potential PET-MAD (66 atoms): 89 s on 16 vCPUs (Intel Xeon).", "a search for a step's saddles with the learned potential PET-MAD (66 atoms): 363 s on 16 vCPUs (AMD EPYC).", "rev-vdW-DF2 search for a saddle and its ends in our DFT code, with the learned potential PET-MAD choosing the steps, 2 runs (66 atoms): 795 to 1,042 s each on 16 vCPUs (Intel Xeon).", "rev-vdW-DF2 relaxation of a slab in our DFT code (64 atoms): 29 s on 16 vCPUs (AMD EPYC).", "rev-vdW-DF2 single point on a slab in our DFT code, with a search for lower electronic states, 3 runs (64 to 66 atoms): 19 to 1,007 s each on 16 vCPUs (AMD EPYC, Intel Xeon).", "r²SCAN+rVV10 single point on a slab in our DFT code, with a search for lower electronic states, 2 runs (64 to 66 atoms): 115 to 123 s each on 16 vCPUs (AMD EPYC).", "optB88-vdW single point on a slab in our DFT code, with a search for lower electronic states, 2 runs (64 to 66 atoms): 37 to 49 s each on 16 vCPUs (AMD EPYC).", "RPBE single point on a slab in our DFT code, with a search for lower electronic states, 2 runs (64 to 66 atoms): 32 to 45 s each on 16 vCPUs (AMD EPYC).", "searches for saddles and their ends with a learned potential, and not DFT (66 atoms): 12 s on one shared H100.", "rev-vdW-DF2 force constants of an adsorbate by finite differences in our DFT code (66 atoms): 465 s on 16 vCPUs (Intel Xeon)."]}